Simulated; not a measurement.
{"formula": "YZn3Sb3", "space_group": "P6_3/mmc", "property": "refractive index and optical absorption", "method": {"name": "r²SCAN+rVV10 by independent particles, moved to HSE06's gap, without excitons, local fields, phonons or spin–orbit coupling", "program": "dft", "known_error": "In our test on PbTe, whose gap spin–orbit coupling nearly closes, this method falsely made it a solar cell of 28% efficiency."}, "caution": "Some of these results are doubtful; see the notes after them.", "structure": {"cell": {"a": 4.398, "c": 21.589}, "sites": [["Y", "2a", 0, 0, 0], ["Zn", "2c", "1/3", "2/3", 0.25], ["Zn", "4f", "1/3", "2/3", 0.6262], ["Sb", "2d", "1/3", "2/3", 0.75], ["Sb", "4f", "1/3", "2/3", 0.0848]], "relaxed_in": "r²SCAN+rVV10", "starting_structure": "a guess, made by putting other elements into another crystal's structure, and relaxing or resizing it with learned potentials"}, "values": {"refractive_index_at_long_wavelengths": 4.04, "electronic_permittivity": 16.3, "refractive_index_at_589_nm": 4.99, "refractive_index_at_589_nm_by_polarisation": {"across c": 4.91, "along c": 5.16}, "birefringence_at_long_wavelengths": 0.132, "birefringence_at_589_nm": 0.25, "abbe_number": null, "onset_of_direct_absorption_at_1_per_μm_eV": 1.06, "onset_above_band_gap_eV": 0.8, "onset_of_direct_absorption_at_10_per_μm_eV": 1.51, "direct_absorption_at_589_nm_per_μm": 35, "efficiency_of_an_ideal_solar_cell_0.5_μm_thick_by_direct_absorption_percent": 2.0}, "ground_state": {"method": "r²SCAN+rVV10", "program": "dft", "energy_above_hull_meV_per_atom": 45, "magnetic_order": "none"}, "notes_on_the_results": {"notes": ["Spin–orbit coupling takes much of HSE06's gap, so this spectrum, which lacks it, may be far from the real one.", "Every transition is moved up by 0.38 eV, which makes the least direct gap 0.73 eV, as in HSE06. The band gap in HSE06 is 0.26 eV, and without phonons nothing is absorbed between the two.", "The transition across r²SCAN+rVV10's least direct gap, at Γ, is weak: its Kane energy 2|p|²/m is 0.56 eV, as a mean over polarisations (0.83 across c and 0.00 along c). That is summed over the 2 transitions within about 0.03 eV of the lowest. The first transition at that point whose mean Kane energy is 1 eV or more lies 0.10 eV higher.", "Direct absorption that is under 1 per μm, but can still matter in a thick piece, begins at the least direct gap of 0.73 eV.", "The polarisations' onsets lie close together: their spread, from where one reaches 1 per μm to where all do, is 0.03 eV.", "Up to 8 eV, the mean ε₂, smoothed by 0.1 eV, has peaks of 27 at 2.9 eV and 17 at 4.0 eV.", "Light of 589 nm lies above the direct gap, so the index there is the real part of a complex one, which we haven't tested and which can change fast with the wavelength. The mean index doesn't rise from 656 nm to 486, where it is 5.11 and 4.43, so it has no Abbe number.", "Sunlight (AM1.5G) offers 69.0 mA/cm² above the band gap of 0.26 eV, of which a film 500 nm thick on a mirror, with no reflection at its front, absorbs 48.5 by direct transitions. With only the radiative loss of a perfect absorber with that gap, a film's efficiency would be 2.0%. With so indirect a gap a real film also absorbs with a phonon's help, as silicon does, and could be far more efficient. That is as uncertain as the absorption near the edge.", "The shift exceeds the gap that it corrects, so the strength of the absorption near the edge is uncertain. If p, d or f levels of Sb form a band edge, spin–orbit coupling mixes them, which can brighten a weak or forbidden transition, though not one that parity forbids.", "Spin–orbit coupling, which is left out, leaves little or no band gap, and may move the onsets too. A solar cell's efficiency could be far from this one.", "The onsets share the error of HSE06's gap. In our tests on 27 semiconductors to which it gave under 1 eV, HSE06 missed the measured gap by 0.2 eV on average.", "The remaining notes are on the crystal's structure and ground state.", "In r²SCAN+rVV10, a gap as narrow as this crystal's is often half the real one, or less.", "Spin–orbit coupling takes the ground state's density of states at the Fermi level from 0.00 to 0.06 per eV per atom."]}, "run_times": {"this_property": ["HSE06 single point (14 atoms, 72 k-points): 41 s on 16 vCPUs (Intel Xeon).", "HSE06 single point with band energies (14 atoms, 72 k-points, bands at 3 k-points): 78 s on 16 vCPUs (Intel Xeon).", "r²SCAN+rVV10 single point with independent-particle optics (14 atoms, 200 k-points, 168 bands, k·p interpolation between the k-points): 2.5 min on 4 vCPUs (Intel Xeon).", "r²SCAN+rVV10 single point with independent-particle optics (14 atoms, 200 k-points, 1 k-point for the optics, 28 empty bands): 66 s on 4 vCPUs (Intel Xeon).", "Together these used 46 vCPU-minutes."]}}